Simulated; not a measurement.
{"property": "capture of carriers at a defect's level", "host": "wurtzite AlN", "formula": "AlN", "space_group": "P6_3mc", "defect": "Si on a site of Al next to Y on a site of Al", "symbol": "Si_Al–Y_Al", "level": "(+1/0)", "series": ["Capture at the levels of Si_Al–Y_Al in wurtzite AlN", "Capture at the (+1/0) level of Si_Al in wurtzite AlN, alone and with a neighbouring defect", "Capture at the (+1/0) level of Y_Al in wurtzite AlN, alone and with a neighbouring defect"], "method": "Every value is calculated by DFT, and not measured, in our plane-wave PAW DFT code. Each is under its method's name: the screened hybrid HSE06; DD-r²SCAN, which is r²SCAN with a share of 1/ε∞ = 0.236 of unscreened exact exchange; the middle-range hybrid HISS; or plain r²SCAN, whose gap is too narrow. The cell has 160 sites, on r²SCAN's lattice, with one mean-value k-point and smooth cutoffs centred on 480 eV (HSE06 and HISS) and 510 eV (DD-r²SCAN and r²SCAN). Each charge's start came from a search of many sites, shapes and spins in r²SCAN and HSE06, on an earlier build. HSE06 relaxed those starts. To find two states that a downhill path joins, one charge's structure is then given the other charge and relaxed. Each method relaxed both states at those spins, and followed each along the line through the minima, with closed shells kept unpolarised. Lower electronic states were searched for at both minima's structures, and not at the other points. The points take a looser SCF tolerance than the default, which moved a test's energy by under 0.2 meV. Where the carrier leaves its orbital on the defect, the difference of the two curves is extended as a straight line. Levels have Kumagai and Oba's correction (Phys. Rev. B 89, 195205), and count from that method's own band edges. The ions beyond the cell are added, as a second vibration that a point charge displaces, to the relaxation energies, Huang–Rhys factors, light, barriers and cross-sections. Cross-sections follow Alkauskas, Yan and Van de Walle (Phys. Rev. B 90, 075202), on each method's anharmonic curves. All take HSE06's electron–phonon coupling with the bands within 26 meV of the edge, uncorrected for the cell's charge, and a point charge's Sommerfeld factor at HSE06's harmonic mean mass. That analysis is by our own code. There is no spin–orbit coupling, dispersion term, vibrational entropy or narrowing of the gap by vibrations.", "lab_check": {"result": "This kind missed most of the marks that were set before it was compared with measurements. Only its levels passed. The figures are HSE06's, mostly for Si, Ge and GaN, and no gate oxide or silicon nitride was checked.", "levels": "Passed in HSE06 and DD-r²SCAN, and missed in the other two. 55 of 57 were found, and missed by 0.13 eV on average (10% of the gap), and by up to 0.67. DD-r²SCAN's missed by 0.13, HISS's by 0.18 and r²SCAN's by 0.28. Differences within a host missed by 0.14 eV, which is 90% of their mean size, though those over 0.2 eV had the right sign in 93% of pairs. The only three in oxides (Ga₂O₃ and ZnO) were all about 0.4 eV too shallow (34 to 71% of their depth). HSE06's gaps of GaN and AlN are 8% too narrow, and the other hybrids' 5 to 16% too wide. Oxides' gaps may be further off.", "relaxation_energies": "Missed. 20 were too large by 0.17 eV on average (53% of the measured mean), as an offset and not a factor, and the other hybrids' were larger still. In GaN about 0.07 eV of that comes from how the measured ones are defined. Changes within a host were good to 28%, and those over 0.1 eV had the right sign in 96% of pairs. Ten phonon energies were 37% too low, largely as they leave out the ions beyond the cell.", "light": "Missed. All 16 energies were too low, by 0.45 eV on average (17%; DD-r²SCAN's missed by 12% and HISS's by 11%) and by up to 1.3 in ZnO, though changes over 0.2 eV within a host all had the right sign. Ten widths in GaN were within 11% on average, but their order was unreliable.", "cross_sections": "Missed badly. 30 of 44 got a value. The 16 that release under three times their relaxation energy were off by a median factor of 10, and by up to 10⁵. The other 14 were off by a median factor of about 6,000, and by up to 10¹⁰ or more, nearly all too low, as were all 7 at attractive centres.", "barriers": "Missed. The cross-sections' own had a value for only 11, which missed by 0.02 eV on average, or as much as their size. Of the 16 classical barriers on the curves, 8 were under 0.1 eV, and the rest were 0.12 to 2.3 eV. So a high barrier or a small cross-section here doesn't show that the real capture is slow."}, "known_error": "A random sample, of 69 levels of 25 defects, was repeated in HSE06 in a cell about twice as large, at one k-point. In gaps over 2 eV the levels moved by 0.3% of the gap on average, the relaxation energies by 1.5% of their mean and the barriers by 5% of theirs. In narrower gaps those were 1.3%, 7% and 27%, the last mostly in a few cases. Cross-sections typically moved under twofold, but at worst by over 10⁵ (in Ge). By the later, fuller set of those repeats, about one in nine distances between the minima, and one in seven Huang–Rhys factors, moved by 10% or more. Searching 26 crossings in all coordinates changed their barriers by about 20% of their mean, and lowered 5 by over 0.1 eV. In a small cell, VASP's HSE06 repeated 172 sums of the two relaxation energies to 0.3% of their mean in the wider gaps, and to 0.5% in the narrower. In one more it ended in another electronic state, and was 55% higher. A barrier that rests on an extended curve is rough. Searching 61 defects again, with three times the random moves, found a lower state at 7 of their 183 stable charges (4%).", "definitions": "Q is the mass-weighted distance along the straight line from the higher charge's minimum (x = 0) to the lower's (x = 1). A charge's relaxation energy is its energy at the other's structure above its own minimum. Its phonon energy is from the cell's curvature along Q about that minimum, and its Huang–Rhys factor counts the phonons in its relaxation. A barrier on the curves is the least classical energy at which the two states meet, with the carrier at its band's edge. Tunnelling or a crossing off the line can make a real activation energy far lower, and a repulsive centre's field adds to it. Marcus's is (released − λ)²/4λ, for the mean relaxation energy λ, where the two are within twofold. A capture is inverted if it releases more than the final charge's relaxation energy. Light's energies are vertical ones, between the level and that band's edge. They're given where they lie in the gap and both charges keep the carrier on the defect, and don't show that it glows. A width is at half height, for a Gaussian. It takes one vibration along the line for all those in the cell, and so is narrower than they would give wherever soft and stiff ones both take part. A cross-section is for direct capture by many phonons alone, into one final structure, and is the coefficient over √(3kT/m), with the density-of-states mass. It leaves out capture through excited or hydrogen-like states, other vibrations, Auger capture and light, so a real one can be far larger. The carrier is taken to be in its band, though many oxides trap holes by themselves. A host's atom between the sites, with an empty site beside it, has sometimes just swung aside by about 1 Å, with its bonds whole. A small v is a vacancy.", "notes_with_values_in_HSE06_unless_they_name_another_method": ["Some of these results are doubtful; see the notes after them."], "band_gap_eV": {"HSE06": 5.59, "DD-r²SCAN": 6.65, "HISS": 6.62, "r²SCAN": 4.91}, "level_above_valence_band_eV": {"HSE06": 5.22, "DD-r²SCAN": 5.74, "HISS": 5.82, "r²SCAN": 4.6}, "distance_between_the_minima_u½Å": {"HSE06": 1.76, "DD-r²SCAN": 1.79, "HISS": 1.77, "r²SCAN": 1.77}, "longest_move_of_an_atom_Å": {"HSE06": 0.19, "DD-r²SCAN": 0.19, "HISS": 0.19, "r²SCAN": 0.19}, "part_of_each_relaxation_energy_from_ions_beyond_the_cell_eV": 0.2, "states": [{"charge": 1, "net_spin_μB": 0, "structure_in_HSE06": "One Si lies on a 4-fold site of Al, with 4 N at 1.73 to 1.79 Å. One Y lies on a 4-fold site of Al, with 5 N at 2.14 to 2.88 Å. Those two atoms are 3.20 Å apart.", "relaxation_energy_eV": {"HSE06": 1.34, "DD-r²SCAN": 1.44, "HISS": 1.45, "r²SCAN": 1.34}, "phonon_energy_meV": {"HSE06": 56, "DD-r²SCAN": 57, "HISS": 58, "r²SCAN": 56}, "Huang_Rhys_factor": {"HSE06": 22.0, "DD-r²SCAN": 23.0, "HISS": 23.0, "r²SCAN": 22.0}}, {"charge": 0, "net_spin_μB": 1, "structure_in_HSE06": "One Si lies on a 4-fold site of Al, with 4 N at 1.76 to 1.87 Å. One Y lies on a 4-fold site of Al, with 5 N at 2.15 to 2.92 Å. Those two atoms are 2.96 Å apart.", "relaxation_is_a_rough_one_from_an_extended_curve_in": "HSE06 and r²SCAN", "relaxation_energy_eV": {"HSE06": 0.91, "DD-r²SCAN": 1.01, "HISS": 0.93, "r²SCAN": 0.95}, "phonon_energy_meV": {"HSE06": 51, "DD-r²SCAN": 53, "HISS": 54, "r²SCAN": 51}, "Huang_Rhys_factor": {"HSE06": 16.0, "DD-r²SCAN": 17.0, "HISS": 15.0, "r²SCAN": 17.0}}], "electron_capture": {"reaction": "Si_Al–Y_Al(+1) + e⁻ → Si_Al–Y_Al(0)", "centre": "attractive", "energy_released_eV": {"HSE06": 0.37, "DD-r²SCAN": 0.91, "HISS": 0.8, "r²SCAN": 0.31}, "barrier_rests_on_an_extended_curve_in": "DD-r²SCAN and HISS", "barrier_on_the_curves_eV": {"DD-r²SCAN": 0.01, "HISS": 0.02}, "Marcus's_barrier_eV": {"HSE06": 0.13, "DD-r²SCAN": 0.02, "HISS": 0.03, "r²SCAN": 0.15}, "absorbed_light_that_frees_the_carrier_eV": {"HSE06": 1.71, "DD-r²SCAN": 2.35, "HISS": 2.25, "r²SCAN": 1.65}, "doubts_on_the_cross_section": "A value over 1.4e-13 cm² passes what s-wave scattering allows at 300 K, so it only shows that the capture is very fast.", "direct_multiphonon_cross_section_at_300_K_cm²": {"HSE06": 2.6e-14, "DD-r²SCAN": 6.7e-13, "HISS": 5e-13, "r²SCAN": 7.5e-15}, "its_range_among_the_hybrids_in_decades": 1.4, "in_HSE06": {"coupling_eV_per_u½Å": 0.15, "coupling_taken_at": "Si_Al–Y_Al(0)", "Sommerfeld_factor_at_300_K": 11.0, "coefficient_at_300_K_cm³_per_s": 5.6e-07, "cross_section_cm²": {"150 K": 2.7e-14, "450 K": 3.1e-14}, "its_activation_energy_near_300_K_eV": 0.01}}, "hole_capture": {"reaction": "Si_Al–Y_Al(0) + h⁺ → Si_Al–Y_Al(+1)", "centre": "neutral", "energy_released_eV": {"HSE06": 5.22, "DD-r²SCAN": 5.74, "HISS": 5.82, "r²SCAN": 4.6}, "barrier_on_the_curves_eV": {"HSE06": "over 2.5", "DD-r²SCAN": "over 2.5", "HISS": "over 2.5"}, "Marcus's_barrier_eV": {"HSE06": "over 2.5", "DD-r²SCAN": "over 2.5", "HISS": "over 2.5", "r²SCAN": "over 2.5"}, "emitted_light_eV": {"HSE06": 3.89, "DD-r²SCAN": 4.3, "HISS": 4.37, "r²SCAN": 3.25}, "its_width_at_0_K_eV": {"HSE06": 0.71, "DD-r²SCAN": 0.73, "HISS": 0.74, "r²SCAN": 0.7}, "doubts_on_the_cross_section": "In HSE06 the capture releases over three times its relaxation energy, where one vibration gives far too little, and other routes usually take over.", "direct_multiphonon_cross_section_at_300_K_cm²": {"HSE06": "under 1e-24", "DD-r²SCAN": "under 1e-24", "HISS": "under 1e-24", "r²SCAN": "under 1e-24"}, "in_HSE06": {"coupling_eV_per_u½Å": 0.0044, "coupling_taken_at": "Si_Al–Y_Al(0)", "Sommerfeld_factor_at_300_K": 1.0}}, "agreement_between_methods": {"the_level_lies": {"in the gap's upper half": "HSE06, DD-r²SCAN, HISS and r²SCAN"}, "the_lower_barrier_on_the_curves_is": {"the electron's": "HSE06, DD-r²SCAN, HISS and r²SCAN"}, "the_electron's_capture_is": {"not inverted": "HSE06, DD-r²SCAN, HISS and r²SCAN"}, "the_hole's_capture_is": {"inverted": "HSE06, DD-r²SCAN, HISS and r²SCAN"}, "range_of_λ_among_the_hybrids_as_percent_of_its_mean": 8}, "atoms_in_HSE06": {"orbital_that_takes_the_carrier": "By Löwdin's projections at x = 0.5 and one k-point, which can make like atoms differ, it has 30% on Y1 (mostly d), 15% on Si1 (mostly p), 10% on Al4 (mostly p) and 5% on N3 (mostly p), and 5% on the half of the atoms that is furthest from the defect.", "bonds_and_near_distances_that_change_most_Å_from_+1_to_0": ["Si1–Y1 3.20 → 2.96", "N2–Si1 1.760 → 1.869", "N5–Y1 2.140 → 2.209", "N3–Al3 1.955 → 1.896", "N8–Al4 1.859 → 1.918", "Al2–N1 1.920 → 1.875", "Al1–N3 1.959 → 1.914"], "columns": "atom | place at x = 0, in Å from the defect's middle | move to x = 1, in Å | moments at x = 0 and 1, in μB | Bader charges likewise", "nearest_atoms": ["Si1 | -0.79 1.39 0.04 | 0.01 -0.18 0.04 | 0.00 0.21 | 3.13 2.73", "Y1 | 0.79 -1.39 -0.04 | -0.06 0.05 0.01 | 0.00 0.21 | 2.01 1.89", "N1 | 0.68 0.74 -0.60 | 0.07 0.04 -0.07 | 0.00 0.06 | -2.36 -2.39", "N2 | -0.82 3.06 -0.51 | 0.00 -0.07 0.03 | 0.00 0.00 | -2.46 -2.44", "N3 | -2.22 0.47 -0.51 | -0.09 0.03 -0.06 | 0.00 0.08 | -2.46 -2.51", "N4 | -0.78 1.31 1.83 | -0.01 0.03 0.07 | 0.00 0.06 | -2.46 -2.48", "N5 | 2.56 -2.43 -0.64 | 0.00 0.01 0.01 | 0.00 0.01 | -2.35 -2.38", "N6 | -0.99 -2.42 -0.63 | 0.00 -0.04 -0.04 | 0.00 0.02 | -2.34 -2.37", "N7 | 0.78 -1.39 2.15 | 0.01 -0.01 0.04 | 0.00 0.02 | -2.36 -2.38", "Al2 | 0.76 0.49 -2.50 | 0.01 0.01 -0.03 | 0.00 0.01 | 2.48 2.48", "Al3 | -3.89 1.32 0.05 | -0.02 0.01 -0.01 | 0.00 0.01 | 2.48 2.48", "Al4 | -2.37 -1.41 0.05 | 0.08 0.06 0.02 | 0.00 0.10 | 2.48 2.45", "N8 | -3.91 -2.27 -0.55 | 0.04 0.02 0.02 | 0.00 0.00 | -2.48 -2.48"]}, "curves_in_HSE06": {"columns": "x | Q in u½Å | the cell's energy in eV above its own minimum, of Si_Al–Y_Al(+1) | of Si_Al–Y_Al(0). Brackets mark a point that the curve leaves out, as one charge's electrons are changing their state there or before it, and a dash one that wasn't obtained.", "points": ["-1.50 | -2.63 | 2.602 | –", "-1.10 | -1.94 | 1.401 | –", "-0.72 | -1.27 | 0.601 | (1.247)", "-0.35 | -0.61 | 0.141 | (0.783)", "0.00 | 0.00 | 0.000 | (0.604)", "0.25 | 0.44 | 0.071 | 0.420", "0.50 | 0.88 | 0.285 | 0.209", "0.75 | 1.32 | 0.641 | 0.056", "1.00 | 1.76 | 1.136 | 0.000", "1.40 | 2.46 | 2.212 | 0.164", "1.76 | 3.09 | 3.461 | 0.615", "2.13 | 3.74 | 5.009 | 1.409", "2.51 | 4.42 | 6.872 | 2.604"]}, "host_crystal": {"primitive_cell_Å": ["3.1071 0.0000 0.0000", "-1.5536 2.6908 0.0000", "0.0000 0.0000 4.9789"], "supercell_matrix": [[-4, 0, 0], [1, -2, 2], [2, 5, 0]], "nearest_image_Å": 12.4, "means_over_directions_in_r²SCAN": {"optical_permittivity": 4.24, "static_permittivity": 8.23, "mean_longitudinal_optical_phonon_meV": 113}, "masses_of_one_band_and_valley_in_HSE06": {"electron": {"density_of_states": 0.3, "harmonic_mean": 0.3}, "hole": {"density_of_states": 1.6, "harmonic_mean": 0.64}}}, "notes_on_the_results": {"notes_with_values_in_HSE06_unless_they_name_another_method": ["In DD-r²SCAN and HISS the carrier changes its orbital on the defect between the minima. The curves keep to one orbital, so barriers beyond that change are less sure."]}, "run_times": ["HSE06 relaxation and search for lower electronic states in our DFT code, 3 runs (160 atoms): 16 to 27 s each on one H100.", "HSE06 in our DFT code: both charges' relaxations, the points of both curves, and the searches for lower electronic states (160 atoms): 131 s on one H100.", "HSE06 relaxation of the perfect supercell, and band edges in the primitive cell, in our DFT code (160 atoms): 16 s on one H200.", "HSE06 electron–phonon couplings with the band edges in our DFT code (160 atoms): 87 s on one H100.", "DD-r²SCAN in our DFT code: both charges' relaxations, the points of both curves, and the searches for lower electronic states (160 atoms): 191 s on one H100.", "DD-r²SCAN relaxation of the perfect supercell, and band edges in the primitive cell, in our DFT code (160 atoms): 17 s on one H200.", "HISS in our DFT code: both charges' relaxations, the points of both curves, and the searches for lower electronic states (160 atoms): 270 s on one H100.", "HISS relaxation of the perfect supercell, and band edges in the primitive cell, in our DFT code (160 atoms): 34 s on one H200.", "r²SCAN in our DFT code: both charges' relaxations, the points of both curves, and the searches for lower electronic states (160 atoms): 556 s on 32 vCPUs (AMD EPYC 9755).", "r²SCAN relaxation of the perfect supercell, and band edges in the primitive cell, in our DFT code (160 atoms): 12 s on one H200."]}